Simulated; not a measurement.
{"formula": "La2Rh2Ir3B4", "space_group": "Fmmm", "property": "plasma frequency and Fermi velocity", "method": {"name": "r²SCAN", "program": "The DFT code and BoltzTraP2 26.3.1", "known_error": "In our tests on 28 metals, its plasma frequencies missed the measured ones by 13% in the median and were mostly too high, most of all in the magnets Fe and FeSn, at 1.7 and 2.6 times the measured."}, "notes": ["BoltzTraP2 interpolated the bands from 240 irreducible k-points. The sums over the Fermi surface are at 300 K, without spin–orbit coupling. The plasma frequency is Drude's, unscreened. All electrons are taken to have one mean free path λ, which isn't calculated. Correlations that make electrons heavier are left out."], "values": {"plasma_frequency_eV": 2.71, "rms_fermi_velocity_1e5_m_per_s": 3.81, "resistivity_times_mean_free_path_1e-16_ohm_m2": 27.3, "lowest_plasma_frequency_eV": 1.63, "highest_plasma_frequency_eV": 3.82, "resistivity_times_mean_free_path_along_best_axis_1e-16_ohm_m2": 15.2, "resistivity_times_mean_free_path_along_worst_axis_1e-16_ohm_m2": 55.2}, "structure": {"cell": {"a": 5.557, "b": 10.037, "c": 11.339}, "sites": [["La", "8i", 0, 0, 0.3569], ["Rh", "8f", 0.25, 0.25, 0.25], ["Ir", "4a", 0, 0, 0], ["Ir", "8e", 0.25, 0.25, 0], ["B", "16m", 0, 0.1627, 0.1287]], "relaxed_in": "r²SCAN", "starting_structure": "a calculated one from the Open Quantum Materials Database"}, "ground_state": {"method": "r²SCAN", "program": "dft", "energy_above_hull_meV_per_atom": 37, "magnetic_order": "none"}, "notes_on_the_results": {"notes": ["The plasma frequency is 3.82 eV along b, 2.18 along a and 1.63 along c, with a root mean square of 2.71. On their own k-mesh, these sums have 0.28 states per eV and atom at the Fermi level.", "The resistivity times λ is 15.2 × 10⁻¹⁶ Ω m² along b, 38.5 along a and 55.2 along c, with a harmonic mean of 27.3.", "The remaining notes are on the crystal's structure and ground state.", "The crystal lies 37 meV per atom above another structure of this formula, one from OQMD in space group Fmmm too but with its atoms arranged differently."]}, "run_times": {"this_property": ["r²SCAN single point with band energies, 3 runs (11 atoms, 7×7×7 k-mesh): from 7 s (bands at 99 k-points) to 12 s (bands at 320 k-points) on 16 vCPUs (AMD EPYC), summing to 29 s.", "BoltzTraP2, band interpolation and Boltzmann transport, 2 runs (11 atoms, 6 bands): 4 s (99 irreducible k-points) and 4 s (240 irreducible k-points) on 4 vCPUs (AMD EPYC).", "Together these used 8.3 vCPU-minutes."]}}